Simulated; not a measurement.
{"formula": "BiOF", "space_group": "P4/nmm", "property": "large polarons", "method": {"name": "r²SCAN, by Fröhlich's model and Feynman's solution of it, from the band masses, the Born charges and the vibrations at Γ", "program": "dft", "known_error": "In our tests on six simple semiconductors and halides, the electrons' coupling lay within 20% of the value that follows from measurements in five (listed by Devreese, arXiv:cond-mat/0004497) and was half of it in CuCl (whose measured phonon we took from memory), and holes, edges of d or f bands and compounds of Pb, Bi or Po weren't tested."}, "notes": ["The values leave out spin–orbit coupling.", "The remaining notes are on the crystal's structure and ground state.", "With spin–orbit coupling a gap in r²SCAN is usually too narrow, so it needn't be nearer the real one than the gap without."], "caution": "Some of these results are doubtful; see the notes after them.", "values": {"electron_frohlich_coupling": null, "electron_polaron_binding_meV": null, "electron_polaron_mass_m_e": null, "hole_frohlich_coupling": null, "hole_polaron_binding_meV": null, "hole_polaron_mass_m_e": null, "mean_longitudinal_polar_phonon_meV": null}, "structure": {"origin_choice": 2, "cell": {"a": 3.741, "c": 6.217}, "sites": [["Bi", "2c", 0.25, 0.25, 0.2077], ["O", "2a", 0.75, 0.25, 0], ["F", "2c", 0.25, 0.25, 0.6531]], "relaxed_in": "r²SCAN", "starting_structure": "a measured one from the Crystallography Open Database"}, "ground_state": {"method": "r²SCAN", "program": "dft", "energy_above_hull_meV_per_atom": 0, "magnetic_order": "none"}, "notes_on_the_results": {"notes": ["A vibration at Γ is too near zero to tell whether the crystal would distort. It lies at 18i cm⁻¹, and its kinetic energy is 86% F and 11% Bi. The model can't be solved with that vibration. ε∞, which doesn't depend on the vibrations, is 4.57.", "The remaining notes are on the crystal's structure and ground state.", "Without spin–orbit coupling, a wide gap in r²SCAN of an oxide of Bi is typically within about 10% of the measured edge of absorption."]}, "run_times": {"this_property": ["r²SCAN DFPT Γ-point phonons, permittivity and Born charges with their ground state (6 atoms, 100 k-points, 400-point k-mesh for the field's response in a reduced basis): 63 s on 4 vCPUs (AMD EPYC).", "r²SCAN single point with band energies (6 atoms, 100 k-points, bands at 49 k-points): 3 s on 4 vCPUs (AMD EPYC).", "Together these used 4.4 vCPU-minutes."]}}